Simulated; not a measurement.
{"material": "YIr₂ on GaAs(110)", "family": "metallic compounds on III–V and II–VI semiconductors", "design": {"semiconductor": "GaAs", "face": "(110)", "contact": "YIr2"}, "name": "YIr₂ on GaAs(110)", "semiconductor": "GaAs", "semiconductor_face": "(110)", "contact": "YIr2", "contact_structure": "relaxed from COD 2310885", "contact_space_group": "Fd-3m", "spin": "none, so any magnetic order is left out", "terminating_element": null, "segregated_element": null, "method": "Periodic cells of alternating semiconductor and contact, each with two interfaces and its own orientation of the contact, which takes the strain. The learned potential PET-MAD chose each cell's endings and arrangement. Our DFT code then relaxed all but the semiconductor's middle in r²SCAN (PAW, 480 eV). A barrier joins r²SCAN's Fermi level to the bulk's HSE06 band edges through the electrostatic potential in that middle, with spin–orbit coupling in the valence edge. It and the interface energy are means of the cell's two interfaces. The interface energy is against the bulk semiconductor and the strained contact, whose strain energy is the learned potential's, at the chemical potentials given, which are in the middle of any range that is left free, and against the pure element for any added atoms. That with no reservoir has each cell at the potentials that favour it least, of those that the two crystals allow. A relaxation has settled once its forces are under 0.12 eV/Å and the next step promises under 0.03 eV, or once they are under 0.35 eV/Å and two steps have gained under 0.03 eV.", "check_against_measurements": {"summary": "This method failed its comparison with measurements on such contacts. Against 47 published barriers of cleanly laid contacts on III–V crystals, nearly all pure metals and two on an antimony-covered face, it was 0.30 eV off (root mean square), and 0.19 eV too low on average. The difference between two contacts on one crystal was 0.22 eV off, which is worse than the 0.17 eV of predicting none, though the difference between two semiconductors under one metal did beat that. These compounds, the ordered alloys and interface energies are unchecked. So these values are this method's, and aren't known to be a real contact's.", "properties": {}}, "notes": ["arsenic's chemical potential is against its layers as r²SCAN relaxed them, which lie much further apart than in grey arsenic", "every interface is clean and at 0 K; the search lets the outer 3 to 4 Å of each crystal mix, which for a reactive metal can take up most or all of the contact, as that may be only 11 Å thick", "the search is short and can miss the lowest arrangement, and the barriers have no image lowering or band bending", "the k-mesh is shifted to leave out the zone's centre, so states at a band's very edge aren't sampled; a negative barrier means that the Fermi level lies in the band, and its size is rough", "VASP supplied the band edges' small steps from the k-mesh to the true extrema, and the spin–orbit shift"], "caution": "Some of these results are doubtful; see the notes after them.", "electron_barrier_eV": 0.55, "hole_barrier_eV": 0.68, "hse06_band_gap_eV": 1.23, "interface_energy_J_per_m2": 0.45, "interface_energy_with_no_reservoir_J_per_m2": 1.03, "values_are": "means over the cells", "cells_without_a_result": 0, "barrier_standard_error_eV": 0.1, "barrier_standard_error_is": "from the 0.14 eV by which such a contact's cells usually scatter", "chemical_potentials_against_the_elements_eV": {"Ga": -0.45, "As": -0.45, "Y": -1.33, "Ir": -0.66}, "cells": [{"contact_face": "(100)", "contact_strains_percent": [6.4, 0.3], "area_angstrom2": 91.0, "formula": "As51Ga52Ir47Y29", "electron_barrier_eV": 0.51, "hole_barrier_eV": 0.72, "interface_energy_J_per_m2": 0.4, "rough_electron_barriers_at_the_semiconductors_upper_and_lower_faces_from_the_field_in_its_middle_eV": [0.6, 0.42], "k_mesh": [6, 2, 1], "largest_force_eV_per_angstrom": 0.047, "relaxation_settled": true, "thickest_mixed_layer_angstrom": 2.9, "contact_atoms": 76, "contact_atoms_over_3.6_angstrom_from_the_semiconductors": 48, "structure_from_the_learned_potential": {"lattice_angstrom": [[0.0, 5.671, 0.0], [-16.039, 0.0, 0.0], [3.326, 0.646, 40.983]], "species": ["Ir", "Ir", "Ir", "Ir", "Ir", "Ir", "Y", "Y", "Y", "As", "Ir", "Ir", "Ir", "Ir", "Ir", "Y", "Y", "Y", "As", "As", "Ga", "Ga", "As", "Ga", "Ga", "Y", "As", "As", "Ga", "As", "As", "Ga", "Ga", "Ga", "Ga", "Ga", "Ga", "Ga", "As", "As", "As", "As", "Ga", "As", "Ga", "As", "Ga", "As", "Ga", "As", "Ga", "As", "Ga", "As", "Ga", "As", "Ga", "As", "Ga", "As", "Ga", "As", "Ga", "As", "Ga", "As", "Ga", "As", "Ga", "As", "Ga", "As", "Ga", "As", "Ga", "As", "Ga", "As", "Ga", "As", "Ga", "As", "Ga", "As", "Ga", "As", "Ga", "As", "Ga", "As", "Ga", "As", "Ga", "As", "Ga", "As", "Ga", "As", "As", "As", "As", "Ga", "As", "Ga", "Ga", "Ga", "As", "Ga", "Ga", "Ga", "Ga", "As", "As", "As", "Y", "Ga", "Ga", "Ga", "Ga", "As", "As", "As", "Y", "Y", "Y", "Ir", "Ir", "Ir", "Ir", "Ir", "Ir", "Y", "Y", "Y", "Ir", "Ir", "Ir", "Ir", "Ir", "Ir", "Y", "Y", "Y", "Ir", "Ir", "Ir", "Ir", "Ir", "Ir", "Y", "Y", "Y", "Ir", "Ir", "Ir", "Ir", "Ir", "Ir", "Y", "Y", "Y", "Ir", "Ir", "Ir", "Ir", "Ir", "Ir", "Y", "Y", "Y", "Ir", "Ir", "Ir", "Ir", "Ir", "Ir", "Y", "Y", "Y"], "cartesian_positions_angstrom": [[-6.803, 5.654, -15.875], [-1.461, 5.466, -15.856], [-12.113, 2.734, -15.871], [-1.527, 2.638, -15.835], [-6.844, 2.678, -15.828], [-12.123, 5.499, -15.814], [-14.73, 1.362, -15.137], [-9.561, 1.27, -15.155], [-4.171, 1.462, -15.033], [-8.132, 4.263, -14.374], [-0.03, 4.005, -14.13], [-10.59, 4.076, -14.035], [-2.718, 3.926, -13.814], [-13.291, 3.916, -13.794], [-5.683, 3.941, -13.677], [-1.427, 1.032, -13.208], [-6.824, 1.078, -13.035], [-12.063, 1.121, -12.926], [-14.8, 5.572, -12.642], [-4.153, 5.568, -12.521], [-9.403, 2.431, -12.282], [-14.776, 2.573, -12.254], [-11.749, 3.917, -11.875], [-1.102, 3.757, -11.797], [-7.333, 3.757, -11.754], [-4.123, 2.893, -11.514], [-1.935, 1.502, -10.086], [-9.981, 1.318, -10.107], [-0.026, 5.479, -10.178], [-14.097, 1.446, -10.054], [-6.137, 1.507, -9.989], [-7.998, 5.495, -10.093], [-4.037, 5.804, -9.95], [-12.034, 5.63, -9.993], [-10.023, 2.775, -8.067], [-1.927, 2.839, -8.009], [-14.028, 2.831, -8.022], [-6.073, 2.868, -7.965], [-3.996, 4.216, -8.071], [-16.011, 4.271, -8.028], [-12.022, 4.223, -8.013], [-8.053, 4.25, -7.999], [-12.029, 0.0, -6.015], [-14.034, 1.418, -6.015], [-8.019, 0.0, -6.015], [-10.024, 1.418, -6.015], [-4.01, 0.0, -6.015], [-6.015, 1.418, -6.015], [0.0, 0.0, -6.015], [-2.005, 1.418, -6.015], [-10.024, 2.835, -4.01], [-12.029, 4.253, -4.01], [-6.015, 2.835, -4.01], [-8.019, 4.253, -4.01], [-2.005, 2.835, -4.01], [-4.01, 4.253, -4.01], [-14.034, 2.835, -4.01], [0.0, 4.253, -4.01], [-8.019, 0.0, -2.005], [-10.024, 1.418, -2.005], [-4.01, 0.0, -2.005], [-6.015, 1.418, -2.005], [0.0, 0.0, -2.005], [-2.005, 1.418, -2.005], [-12.029, 0.0, -2.005], [-14.034, 1.418, -2.005], [-6.015, 2.835, 0.0], [-8.019, 4.253, 0.0], [-2.005, 2.835, 0.0], [-4.01, 4.253, 0.0], [-14.034, 2.835, 0.0], [0.0, 4.253, 0.0], [-10.024, 2.835, 0.0], [-12.029, 4.253, 0.0], [-4.01, 0.0, 2.005], [-6.015, 1.418, 2.005], [0.0, 0.0, 2.005], [-2.005, 1.418, 2.005], [-12.029, 0.0, 2.005], [-14.034, 1.418, 2.005], [-8.019, 0.0, 2.005], [-10.024, 1.418, 2.005], [-2.005, 2.835, 4.01], [-4.01, 4.253, 4.01], [-14.034, 2.835, 4.01], [0.0, 4.253, 4.01], [-10.024, 2.835, 4.01], [-12.029, 4.253, 4.01], [-6.015, 2.835, 4.01], [-8.019, 4.253, 4.01], [0.0, 0.0, 6.015], [-2.005, 1.418, 6.015], [-12.029, 0.0, 6.015], [-14.034, 1.418, 6.015], [-8.019, 0.0, 6.015], [-10.024, 1.418, 6.015], [-4.01, 0.0, 6.015], [-6.015, 1.418, 6.015], [-8.034, 4.216, 7.958], [-3.964, 4.251, 8.004], [-0.051, 4.288, 8.045], [-5.986, 2.942, 7.898], [-12.03, 4.199, 8.081], [-14.127, 2.872, 8.007], [-9.954, 2.73, 8.073], [-2.018, 2.753, 8.107], [-6.023, 1.384, 9.712], [-12.166, 5.807, 9.984], [-7.823, 5.434, 10.025], [-4.038, 5.606, 10.03], [-0.104, 5.656, 10.106], [-14.13, 1.608, 10.119], [-9.86, 1.238, 10.096], [-2.077, 1.462, 10.192], [-11.75, 3.005, 10.952], [-6.071, 1.995, 11.986], [-15.695, 4.656, 12.301], [-4.75, 4.763, 12.285], [-7.487, 4.712, 12.346], [-13.043, 4.928, 12.492], [-10.037, 4.649, 12.568], [-2.207, 4.668, 12.658], [-3.042, 1.878, 13.057], [-14.405, 1.872, 13.208], [-9.038, 1.854, 13.183], [-11.698, 3.248, 13.939], [-6.153, 0.532, 13.99], [-6.114, 3.33, 13.99], [-11.558, 0.475, 14.093], [-0.715, 3.328, 14.24], [-0.759, 0.41, 14.275], [-3.583, 4.729, 15.161], [-14.213, 4.706, 15.178], [-8.763, 4.737, 15.136], [-7.509, 1.931, 15.866], [-10.189, 1.983, 15.843], [-12.879, 1.913, 15.915], [-2.188, 1.916, 15.952], [-4.823, 1.907, 15.877], [-15.508, 1.858, 16.028], [-6.172, 4.762, 16.916], [-0.848, 4.725, 16.951], [-11.495, 4.763, 16.846], [-3.519, 0.529, 17.812], [-14.143, 0.5, 17.842], [-8.859, 0.555, 17.748], [-3.512, 3.291, 17.815], [-14.156, 3.306, 17.846], [-8.845, 3.312, 17.765], [-6.178, 1.928, 18.632], [-0.816, 1.906, 18.724], [-11.511, 1.922, 18.652], [-2.167, 4.735, 19.614], [-12.837, 4.723, 19.652], [-7.523, 4.78, 19.573], [-4.836, 4.752, 19.614], [-15.52, 4.773, 19.626], [-10.189, 4.759, 19.574], [-3.498, 1.926, 20.545], [-14.172, 1.897, 20.578], [-8.853, 1.925, 20.515], [-0.799, 3.388, 21.483], [-11.508, 3.324, 21.467], [-6.197, 3.31, 21.382], [-0.833, 0.486, 21.472], [-11.496, 0.513, 21.441], [-6.175, 0.536, 21.383], [-3.46, 4.774, 22.343], [-14.201, 4.716, 22.389], [-8.877, 4.755, 22.294], [-15.515, 1.876, 23.28], [-10.132, 1.921, 23.283], [-4.81, 1.934, 23.226], [-2.155, 2.013, 23.259], [-12.86, 1.888, 23.285], [-7.522, 1.893, 23.249], [-0.852, 4.886, 24.302], [-11.458, 4.802, 24.197], [-6.205, 4.738, 24.002]]}, "structure_relaxed_in_r2scan": {"lattice_angstrom": [[0.0, 5.671, 0.0], [-16.039, 0.0, 0.0], [3.33, 0.619, 40.952]], "species": ["Ir", "Ir", "Ir", "Ir", "Ir", "Ir", "Y", "Y", "Y", "As", "Ir", "Ir", "Ir", "Ir", "Ir", "Y", "Y", "Y", "As", "As", "Ga", "Ga", "As", "Ga", "Ga", "Y", "As", "As", "Ga", "As", "As", "Ga", "Ga", "Ga", "Ga", "Ga", "Ga", "Ga", "As", "As", "As", "As", "Ga", "As", "Ga", "As", "Ga", "As", "Ga", "As", "Ga", "As", "Ga", "As", "Ga", "As", "Ga", "As", "Ga", "As", "Ga", "As", "Ga", "As", "Ga", "As", "Ga", "As", "Ga", "As", "Ga", "As", "Ga", "As", "Ga", "As", "Ga", "As", "Ga", "As", "Ga", "As", "Ga", "As", "Ga", "As", "Ga", "As", "Ga", "As", "Ga", "As", "Ga", "As", "Ga", "As", "Ga", "As", "As", "As", "As", "Ga", "As", "Ga", "Ga", "Ga", "As", "Ga", "Ga", "Ga", "Ga", "As", "As", "As", "Y", "Ga", "Ga", "Ga", "Ga", "As", "As", "As", "Y", "Y", "Y", "Ir", "Ir", "Ir", "Ir", "Ir", "Ir", "Y", "Y", "Y", "Ir", "Ir", "Ir", "Ir", "Ir", "Ir", "Y", "Y", "Y", "Ir", "Ir", "Ir", "Ir", "Ir", "Ir", "Y", "Y", "Y", "Ir", "Ir", "Ir", "Ir", "Ir", "Ir", "Y", "Y", "Y", "Ir", "Ir", "Ir", "Ir", "Ir", "Ir", "Y", "Y", "Y", "Ir", "Ir", "Ir", "Ir", "Ir", "Ir", "Y", "Y", "Y"], "cartesian_positions_angstrom": [[-6.782, 5.674, -15.879], [-1.496, 5.494, -15.868], [-12.106, 2.734, -15.889], [-1.564, 2.565, -15.783], [-6.833, 2.628, -15.809], [-12.125, 5.504, -15.833], [-14.766, 1.401, -15.162], [-9.564, 1.276, -15.185], [-4.175, 1.447, -15.0], [-8.09, 4.261, -14.435], [-0.032, 4.023, -14.194], [-10.513, 4.088, -14.041], [-2.694, 3.987, -13.808], [-13.289, 3.907, -13.824], [-5.713, 3.915, -13.67], [-1.418, 1.022, -13.154], [-6.889, 1.048, -13.015], [-12.077, 1.076, -13.027], [-14.801, 5.564, -12.676], [-4.181, 5.547, -12.506], [-9.444, 2.483, -12.253], [-14.794, 2.572, -12.286], [-11.763, 3.87, -11.886], [-1.079, 3.786, -11.804], [-7.297, 3.712, -11.719], [-4.108, 2.9, -11.509], [-1.933, 1.509, -10.066], [-9.978, 1.299, -10.1], [-0.041, 5.496, -10.15], [-14.095, 1.439, -10.07], [-6.145, 1.517, -9.987], [-7.988, 5.477, -10.082], [-4.029, 5.829, -9.939], [-12.037, 5.612, -10.027], [-10.026, 2.765, -8.078], [-1.933, 2.85, -8.007], [-14.021, 2.823, -8.035], [-6.068, 2.868, -7.967], [-4.004, 4.227, -8.059], [-16.006, 4.269, -8.004], [-12.019, 4.23, -8.014], [-8.054, 4.243, -7.98], [-12.029, 0.0, -6.015], [-14.034, 1.418, -6.015], [-8.019, 0.0, -6.015], [-10.024, 1.418, -6.015], [-4.01, 0.0, -6.015], [-6.015, 1.418, -6.015], [0.0, 0.0, -6.015], [-2.005, 1.418, -6.015], [-10.024, 2.835, -4.01], [-12.029, 4.253, -4.01], [-6.015, 2.835, -4.01], [-8.019, 4.253, -4.01], [-2.005, 2.835, -4.01], [-4.01, 4.253, -4.01], [-14.034, 2.835, -4.01], [0.0, 4.253, -4.01], [-8.019, 0.0, -2.005], [-10.024, 1.418, -2.005], [-4.01, 0.0, -2.005], [-6.015, 1.418, -2.005], [0.0, 0.0, -2.005], [-2.005, 1.418, -2.005], [-12.029, 0.0, -2.005], [-14.034, 1.418, -2.005], [-6.015, 2.835, 0.0], [-8.019, 4.253, 0.0], [-2.005, 2.835, 0.0], [-4.01, 4.253, 0.0], [-14.034, 2.835, 0.0], [0.0, 4.253, 0.0], [-10.024, 2.835, 0.0], [-12.029, 4.253, 0.0], [-4.01, 0.0, 2.005], [-6.015, 1.418, 2.005], [0.0, 0.0, 2.005], [-2.005, 1.418, 2.005], [-12.029, 0.0, 2.005], [-14.034, 1.418, 2.005], [-8.019, 0.0, 2.005], [-10.024, 1.418, 2.005], [-2.005, 2.835, 4.01], [-4.01, 4.253, 4.01], [-14.034, 2.835, 4.01], [0.0, 4.253, 4.01], [-10.024, 2.835, 4.01], [-12.029, 4.253, 4.01], [-6.015, 2.835, 4.01], [-8.019, 4.253, 4.01], [0.0, 0.0, 6.015], [-2.005, 1.418, 6.015], [-12.029, 0.0, 6.015], [-14.034, 1.418, 6.015], [-8.019, 0.0, 6.015], [-10.024, 1.418, 6.015], [-4.01, 0.0, 6.015], [-6.015, 1.418, 6.015], [-8.013, 4.227, 7.956], [-3.957, 4.254, 8.001], [-0.033, 4.279, 8.046], [-5.972, 2.93, 7.899], [-12.002, 4.204, 8.07], [-14.094, 2.861, 8.025], [-9.942, 2.756, 8.053], [-2.007, 2.757, 8.102], [-5.998, 1.41, 9.737], [-12.094, 5.781, 10.011], [-7.824, 5.459, 10.032], [-4.025, 5.595, 10.058], [-0.09, 5.612, 10.142], [-14.111, 1.547, 10.098], [-9.828, 1.295, 10.063], [-2.053, 1.453, 10.172], [-11.783, 2.98, 10.916], [-6.096, 2.2, 11.967], [-15.694, 4.686, 12.378], [-4.814, 4.771, 12.329], [-7.506, 4.719, 12.354], [-13.058, 4.879, 12.551], [-10.122, 4.689, 12.563], [-2.255, 4.662, 12.631], [-3.039, 1.868, 12.986], [-14.432, 1.878, 13.201], [-9.039, 1.885, 13.159], [-11.7, 3.226, 13.956], [-6.198, 0.634, 13.901], [-6.184, 3.343, 14.108], [-11.561, 0.522, 14.107], [-0.75, 3.34, 14.255], [-0.789, 0.399, 14.271], [-3.649, 4.734, 15.126], [-14.244, 4.707, 15.198], [-8.776, 4.764, 15.097], [-7.546, 1.918, 15.886], [-10.194, 1.997, 15.845], [-12.942, 1.936, 15.892], [-2.214, 1.919, 15.892], [-4.84, 1.87, 15.888], [-15.53, 1.844, 16.022], [-6.199, 4.79, 16.907], [-0.887, 4.721, 16.956], [-11.508, 4.755, 16.81], [-3.525, 0.556, 17.835], [-14.183, 0.569, 17.906], [-8.89, 0.576, 17.784], [-3.534, 3.244, 17.811], [-14.191, 3.224, 17.906], [-8.869, 3.26, 17.798], [-6.212, 1.94, 18.6], [-0.831, 1.893, 18.726], [-11.528, 1.917, 18.642], [-2.173, 4.732, 19.585], [-12.839, 4.72, 19.562], [-7.542, 4.826, 19.558], [-4.834, 4.712, 19.596], [-15.546, 4.747, 19.588], [-10.212, 4.729, 19.542], [-3.514, 1.924, 20.525], [-14.169, 1.887, 20.601], [-8.9, 1.921, 20.544], [-0.814, 3.455, 21.545], [-11.512, 3.404, 21.501], [-6.2, 3.266, 21.312], [-0.837, 0.411, 21.517], [-11.516, 0.424, 21.474], [-6.201, 0.556, 21.311], [-3.481, 4.782, 22.318], [-14.192, 4.709, 22.397], [-8.872, 4.745, 22.264], [-15.505, 1.884, 23.19], [-10.15, 1.968, 23.246], [-4.822, 1.991, 23.177], [-2.21, 1.989, 23.158], [-12.878, 1.869, 23.236], [-7.516, 1.797, 23.21], [-0.858, 4.854, 24.334], [-11.421, 4.835, 24.214], [-6.212, 4.706, 23.97]]}}, {"contact_face": "(100)", "contact_strains_percent": [6.4, 0.3], "area_angstrom2": 90.9, "formula": "As52Ga52Ir46Y27", "electron_barrier_eV": 0.59, "hole_barrier_eV": 0.64, "interface_energy_J_per_m2": 0.51, "k_mesh": [4, 2, 1], "largest_force_eV_per_angstrom": 0.04, "relaxation_settled": true, "thickest_mixed_layer_angstrom": 1.6, "contact_atoms": 73, "contact_atoms_over_3.6_angstrom_from_the_semiconductors": 45, "structure_from_the_learned_potential": {"lattice_angstrom": [[-8.019, 0.0, 0.0], [-4.01, -11.341, 0.0], [-0.763, -3.767, 40.787]], "species": ["Ir", "Ir", "Ir", "Ir", "Ir", "Ir", "Y", "Y", "Y", "Ga", "Ir", "Ir", "Ir", "Ir", "Ir", "Y", "Y", "Y", "As", "As", "Ga", "Ga", "As", "As", "Ga", "As", "As", "As", "Ga", "As", "Ga", "Ga", "Ga", "Ga", "Ga", "Ga", "As", "As", "Ga", "As", "As", "Ga", "As", "Ga", "As", "Ga", "As", "Ga", "As", "Ga", "As", "Ga", "As", "Ga", "As", "Ga", "As", "Ga", "As", "Ga", "As", "Ga", "As", "Ga", "As", "Ga", "As", "Ga", "As", "Ga", "As", "Ga", "As", "Ga", "As", "Ga", "As", "Ga", "As", "Ga", "As", "Ga", "As", "Ga", "As", "Ga", "As", "Ga", "As", "Ga", "As", "Ga", "As", "Ga", "As", "Ga", "As", "As", "As", "As", "As", "Ga", "Ga", "Ga", "Ga", "Ga", "Ga", "Ga", "Ga", "As", "As", "As", "As", "As", "As", "As", "Ga", "Ga", "As", "Ga", "Y", "Y", "Y", "Ir", "Ir", "Ir", "Ir", "Ga", "Ir", "Y", "Y", "Y", "Ir", "Ir", "Ir", "Ir", "Ir", "Ir", "Y", "Y", "Y", "Ir", "Ir", "Ir", "Ir", "Ir", "Ir", "Y", "Y", "Y", "Ir", "Ir", "Ir", "Ir", "Ir", "Ir", "Y", "Y", "Y", "Ir", "Ir", "Ir", "Ir", "Ir", "Ir", "Y", "Y", "Y", "Ir", "Ir", "Ir", "Ir", "Ir", "Ir", "Y", "Y", "Y"], "cartesian_positions_angstrom": [[-8.175, -10.68, -15.851], [-8.2, -3.095, -15.785], [-2.13, -1.16, -15.792], [-6.13, -5.019, -15.693], [-10.16, -8.75, -15.679], [-4.077, -6.832, -15.667], [-3.238, -3.905, -15.106], [-7.199, -0.198, -15.098], [-7.146, -7.887, -14.912], [-6.173, -3.044, -14.17], [-4.342, -1.281, -14.082], [-8.129, -5.052, -13.942], [-4.175, -8.756, -13.792], [-6.347, -10.716, -13.829], [-10.114, -6.984, -13.644], [-1.001, -2.314, -13.062], [-9.187, -9.823, -12.947], [-5.146, -5.86, -12.955], [-2.326, -4.748, -12.584], [-6.346, -1.221, -12.387], [-4.25, -10.81, -12.374], [-6.146, -8.818, -12.168], [-7.977, -6.955, -12.206], [-3.188, -0.826, -12.018], [-3.295, -7.862, -11.602], [-5.858, -4.342, -10.306], [-10.147, -9.721, -10.048], [-1.992, -4.511, -10.077], [-7.866, -5.711, -10.02], [-6.066, -9.7, -9.859], [-4.013, -5.987, -9.969], [-0.101, 0.11, -9.946], [-4.036, 0.213, -9.943], [-5.977, -2.977, -8.179], [-2.023, -2.817, -8.103], [-9.986, -8.484, -7.964], [-7.988, -1.469, -8.096], [-4.058, -1.411, -8.091], [-6.025, -8.395, -7.866], [-8.018, -7.055, -7.988], [-3.98, -7.137, -7.88], [-8.019, -5.671, -6.015], [-10.024, -9.924, -6.015], [-4.01, -5.671, -6.015], [-6.015, -9.924, -6.015], [-4.01, 0.0, -6.015], [-6.015, -4.253, -6.015], [0.0, 0.0, -6.015], [-2.005, -4.253, -6.015], [-6.015, -2.835, -4.01], [-8.019, -7.088, -4.01], [-2.005, -2.835, -4.01], [-4.01, -7.088, -4.01], [-6.015, -8.506, -4.01], [-4.01, -1.418, -4.01], [-10.024, -8.506, -4.01], [-8.019, -1.418, -4.01], [-4.01, 0.0, -2.005], [-6.015, -4.253, -2.005], [0.0, 0.0, -2.005], [-2.005, -4.253, -2.005], [-4.01, -5.671, -2.005], [-6.015, -9.924, -2.005], [-8.019, -5.671, -2.005], [-10.024, -9.924, -2.005], [-6.015, -8.506, 0.0], [-4.01, -1.418, 0.0], [-10.024, -8.506, 0.0], [-8.019, -1.418, 0.0], [-2.005, -2.835, 0.0], [-4.01, -7.088, 0.0], [-6.015, -2.835, 0.0], [-8.019, -7.088, 0.0], [-4.01, -5.671, 2.005], [-6.015, -9.924, 2.005], [-8.019, -5.671, 2.005], [-10.024, -9.924, 2.005], [0.0, 0.0, 2.005], [-2.005, -4.253, 2.005], [-4.01, 0.0, 2.005], [-6.015, -4.253, 2.005], [-2.005, -2.835, 4.01], [-4.01, -7.088, 4.01], [-6.015, -2.835, 4.01], [-8.019, -7.088, 4.01], [-10.024, -8.506, 4.01], [-8.019, -1.418, 4.01], [-6.015, -8.506, 4.01], [-4.01, -1.418, 4.01], [0.0, 0.0, 6.015], [-2.005, -4.253, 6.015], [-4.01, 0.0, 6.015], [-6.015, -4.253, 6.015], [-8.019, -5.671, 6.015], [-10.024, -9.924, 6.015], [-4.01, -5.671, 6.015], [-6.015, -9.924, 6.015], [-4.043, -7.121, 7.939], [-3.973, -1.447, 8.013], [-8.055, -7.053, 8.057], [-7.99, -1.443, 8.059], [-10.046, -8.491, 8.005], [-6.06, -8.491, 7.999], [-5.97, -2.844, 8.03], [-1.97, -2.858, 8.042], [-3.959, 0.137, 9.851], [-4.029, -5.724, 9.891], [-0.134, 0.029, 10.019], [-7.935, -5.654, 10.094], [-10.052, -9.906, 9.988], [-6.034, -9.794, 10.027], [-6.002, -4.146, 10.143], [-2.052, -4.252, 10.131], [-3.916, -7.411, 11.85], [-4.453, -0.691, 12.102], [-7.48, -7.03, 12.151], [-9.481, -8.811, 12.133], [-2.797, -3.15, 12.291], [-0.664, -0.935, 12.364], [-4.857, -5.032, 12.432], [-6.406, -2.615, 12.767], [-5.947, -9.631, 12.921], [-9.858, -5.787, 13.148], [-2.83, -1.149, 13.85], [-8.82, -10.492, 13.952], [-6.868, -5.175, 14.021], [-8.947, -3.084, 14.047], [-4.902, -6.84, 14.219], [-10.783, -8.864, 14.276], [-7.8, -0.208, 14.977], [-7.939, -7.821, 15.07], [-3.923, -3.847, 15.06], [-6.823, -3.106, 15.746], [-4.947, -8.744, 15.789], [-4.873, -1.139, 15.752], [-6.846, -10.637, 15.806], [-2.884, -6.79, 15.85], [-8.936, -4.912, 15.856], [-5.934, -5.86, 16.842], [-1.834, -2.05, 16.753], [-9.892, -9.718, 16.868], [-8.944, -6.831, 17.694], [-4.908, -2.998, 17.677], [-4.905, -10.59, 17.668], [-6.931, -8.758, 17.69], [-2.882, -4.912, 17.701], [-6.891, -1.18, 17.635], [-7.917, -3.961, 18.576], [-3.871, -0.233, 18.579], [-3.914, -7.783, 18.582], [-8.89, -8.723, 19.541], [-4.9, -4.912, 19.507], [-0.88, -1.137, 19.507], [-6.921, -6.839, 19.516], [-2.913, -3.013, 19.504], [-10.912, -10.64, 19.531], [-9.912, -5.886, 20.4], [-5.906, -2.077, 20.416], [-5.905, -9.676, 20.429], [-4.891, -6.849, 21.296], [-8.914, -3.033, 21.313], [-8.896, -10.598, 21.372], [-10.937, -8.738, 21.339], [-6.944, -4.906, 21.281], [-2.901, -1.132, 21.356], [-3.883, -3.971, 22.217], [-7.899, -0.204, 22.293], [-7.949, -7.828, 22.267], [-4.914, -8.756, 23.151], [-8.957, -4.943, 23.124], [-4.925, -1.144, 23.204], [-2.869, -6.812, 23.115], [-6.919, -2.986, 23.126], [-6.858, -10.62, 23.236], [-5.967, -5.864, 23.858], [-1.92, -2.081, 24.052], [-9.935, -9.7, 24.168]]}, "structure_relaxed_in_r2scan": {"lattice_angstrom": [[-8.019, 0.0, 0.0], [-4.01, -11.341, 0.0], [-0.756, -3.758, 40.774]], "species": ["Ir", "Ir", "Ir", "Ir", "Ir", "Ir", "Y", "Y", "Y", "Ga", "Ir", "Ir", "Ir", "Ir", "Ir", "Y", "Y", "Y", "As", "As", "Ga", "Ga", "As", "As", "Ga", "As", "As", "As", "Ga", "As", "Ga", "Ga", "Ga", "Ga", "Ga", "Ga", "As", "As", "Ga", "As", "As", "Ga", "As", "Ga", "As", "Ga", "As", "Ga", "As", "Ga", "As", "Ga", "As", "Ga", "As", "Ga", "As", "Ga", "As", "Ga", "As", "Ga", "As", "Ga", "As", "Ga", "As", "Ga", "As", "Ga", "As", "Ga", "As", "Ga", "As", "Ga", "As", "Ga", "As", "Ga", "As", "Ga", "As", "Ga", "As", "Ga", "As", "Ga", "As", "Ga", "As", "Ga", "As", "Ga", "As", "Ga", "As", "As", "As", "As", "As", "Ga", "Ga", "Ga", "Ga", "Ga", "Ga", "Ga", "Ga", "As", "As", "As", "As", "As", "As", "As", "Ga", "Ga", "As", "Ga", "Y", "Y", "Y", "Ir", "Ir", "Ir", "Ir", "Ga", "Ir", "Y", "Y", "Y", "Ir", "Ir", "Ir", "Ir", "Ir", "Ir", "Y", "Y", "Y", "Ir", "Ir", "Ir", "Ir", "Ir", "Ir", "Y", "Y", "Y", "Ir", "Ir", "Ir", "Ir", "Ir", "Ir", "Y", "Y", "Y", "Ir", "Ir", "Ir", "Ir", "Ir", "Ir", "Y", "Y", "Y", "Ir", "Ir", "Ir", "Ir", "Ir", "Ir", "Y", "Y", "Y"], "cartesian_positions_angstrom": [[-8.176, -10.682, -15.878], [-8.223, -3.108, -15.803], [-2.119, -1.141, -15.847], [-6.105, -5.027, -15.72], [-10.109, -8.762, -15.684], [-4.091, -6.84, -15.687], [-3.248, -3.893, -15.092], [-7.178, -0.191, -15.104], [-7.148, -7.916, -14.893], [-6.197, -3.057, -14.203], [-4.355, -1.288, -14.118], [-8.104, -5.074, -13.994], [-4.097, -8.771, -13.81], [-6.396, -10.764, -13.842], [-10.148, -6.974, -13.657], [-1.023, -2.282, -13.07], [-9.172, -9.828, -12.898], [-5.161, -5.86, -12.956], [-2.28, -4.748, -12.592], [-6.337, -1.279, -12.421], [-4.258, -10.835, -12.435], [-6.112, -8.841, -12.213], [-8.004, -6.969, -12.238], [-3.217, -0.862, -12.01], [-3.328, -7.866, -11.585], [-5.843, -4.354, -10.295], [-10.155, -9.685, -10.03], [-1.971, -4.521, -10.074], [-7.853, -5.73, -10.045], [-6.094, -9.715, -9.883], [-3.992, -5.992, -9.948], [-0.1, 0.11, -10.003], [-4.064, 0.199, -9.941], [-5.982, -2.974, -8.176], [-2.016, -2.813, -8.107], [-9.98, -8.472, -7.947], [-7.987, -1.449, -8.107], [-4.061, -1.414, -8.077], [-6.032, -8.415, -7.889], [-8.013, -7.049, -7.988], [-3.987, -7.147, -7.862], [-8.019, -5.671, -6.015], [-10.024, -9.924, -6.015], [-4.01, -5.671, -6.015], [-6.015, -9.924, -6.015], [-4.01, 0.0, -6.015], [-6.015, -4.253, -6.015], [0.0, 0.0, -6.015], [-2.005, -4.253, -6.015], [-6.015, -2.835, -4.01], [-8.019, -7.088, -4.01], [-2.005, -2.835, -4.01], [-4.01, -7.088, -4.01], [-6.015, -8.506, -4.01], [-4.01, -1.418, -4.01], [-10.024, -8.506, -4.01], [-8.019, -1.418, -4.01], [-4.01, 0.0, -2.005], [-6.015, -4.253, -2.005], [0.0, 0.0, -2.005], [-2.005, -4.253, -2.005], [-4.01, -5.671, -2.005], [-6.015, -9.924, -2.005], [-8.019, -5.671, -2.005], [-10.024, -9.924, -2.005], [-6.015, -8.506, 0.0], [-4.01, -1.418, 0.0], [-10.024, -8.506, 0.0], [-8.019, -1.418, 0.0], [-2.005, -2.835, 0.0], [-4.01, -7.088, 0.0], [-6.015, -2.835, 0.0], [-8.019, -7.088, 0.0], [-4.01, -5.671, 2.005], [-6.015, -9.924, 2.005], [-8.019, -5.671, 2.005], [-10.024, -9.924, 2.005], [0.0, 0.0, 2.005], [-2.005, -4.253, 2.005], [-4.01, 0.0, 2.005], [-6.015, -4.253, 2.005], [-2.005, -2.835, 4.01], [-4.01, -7.088, 4.01], [-6.015, -2.835, 4.01], [-8.019, -7.088, 4.01], [-10.024, -8.506, 4.01], [-8.019, -1.418, 4.01], [-6.015, -8.506, 4.01], [-4.01, -1.418, 4.01], [0.0, 0.0, 6.015], [-2.005, -4.253, 6.015], [-4.01, 0.0, 6.015], [-6.015, -4.253, 6.015], [-8.019, -5.671, 6.015], [-10.024, -9.924, 6.015], [-4.01, -5.671, 6.015], [-6.015, -9.924, 6.015], [-4.048, -7.122, 7.939], [-3.989, -1.449, 8.015], [-8.068, -7.053, 8.049], [-8.008, -1.433, 8.05], [-10.051, -8.503, 8.022], [-6.074, -8.486, 8.001], [-5.995, -2.838, 8.021], [-1.982, -2.857, 8.042], [-3.961, 0.104, 9.892], [-4.033, -5.72, 9.897], [-0.153, 0.04, 10.019], [-7.955, -5.688, 10.113], [-10.052, -9.933, 9.991], [-6.054, -9.788, 10.018], [-6.029, -4.167, 10.116], [-2.061, -4.242, 10.135], [-3.912, -7.406, 11.827], [-4.394, -0.81, 12.133], [-7.534, -7.065, 12.17], [-9.534, -8.862, 12.161], [-2.829, -3.111, 12.287], [-0.621, -0.882, 12.378], [-4.87, -5.028, 12.448], [-6.484, -2.637, 12.663], [-5.899, -9.591, 12.919], [-9.854, -5.779, 13.168], [-2.734, -1.11, 13.922], [-8.766, -10.532, 13.955], [-6.858, -5.176, 14.03], [-8.928, -3.108, 14.049], [-4.802, -6.837, 14.216], [-10.779, -8.905, 14.314], [-7.743, -0.212, 14.959], [-7.927, -7.819, 15.065], [-3.943, -3.826, 15.032], [-6.828, -3.088, 15.774], [-4.998, -8.701, 15.787], [-4.796, -1.157, 15.78], [-6.829, -10.624, 15.809], [-2.854, -6.772, 15.861], [-8.907, -4.908, 15.873], [-5.932, -5.854, 16.826], [-1.803, -2.053, 16.724], [-9.852, -9.717, 16.844], [-8.932, -6.821, 17.711], [-4.902, -2.986, 17.688], [-4.911, -10.596, 17.666], [-6.9, -8.769, 17.727], [-2.856, -4.909, 17.702], [-6.874, -1.171, 17.643], [-7.917, -3.952, 18.567], [-3.854, -0.23, 18.583], [-3.906, -7.788, 18.573], [-8.872, -8.735, 19.53], [-4.901, -4.917, 19.47], [-0.874, -1.121, 19.488], [-6.91, -6.819, 19.505], [-2.883, -2.999, 19.479], [-10.888, -10.612, 19.515], [-9.904, -5.892, 20.388], [-5.913, -2.069, 20.39], [-5.891, -9.664, 20.429], [-4.866, -6.833, 21.284], [-8.916, -3.028, 21.294], [-8.898, -10.578, 21.387], [-10.915, -8.74, 21.341], [-6.922, -4.905, 21.274], [-2.874, -1.117, 21.354], [-3.863, -3.946, 22.174], [-7.905, -0.198, 22.284], [-7.958, -7.82, 22.265], [-4.918, -8.741, 23.125], [-8.959, -4.94, 23.078], [-4.922, -1.165, 23.14], [-2.873, -6.807, 23.108], [-6.914, -2.967, 23.095], [-6.848, -10.614, 23.214], [-5.961, -5.836, 23.85], [-1.898, -2.07, 24.09], [-9.956, -9.726, 24.186]]}}], "notes_on_the_results": {"notes": ["in all of its cells the two crystals have mixed, so the interface isn't abrupt: the barrier there is that of the mixed layer found, and not of the contact's own crystal and face, and the interface energy includes the heat of that reaction, as far as this thin cell and short search let it go", "the search could add or remove atoms at the chemical potentials given, as if from a reservoir, and the interface energy includes what that gained; had the two crystals been their only source, with pure elements left over, the same cells would give 1.03 J/m², or less if those elements reacted in turn", "the calculated gap is 0.2 to 0.4 eV narrower than the measured one"]}, "run_times": ["structure search with the learned potential PET-MAD, 3 runs (89 to 179 atoms): 489 to 968 s each on 16 vCPUs (AMD EPYC).", "r²SCAN relaxation in our DFT code, 2 runs (177 to 179 atoms): 426 to 583 s each on 60 vCPUs (AMD EPYC).", "r²SCAN single point in our DFT code (179 atoms): 528 s on 60 vCPUs (Intel Xeon).", "r²SCAN single point in our DFT code (177 atoms): 166 s on 60 vCPUs (Intel Xeon)."]}